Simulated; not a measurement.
{"formula": "Cs2KBP2", "space_group": "C2/m", "property": "spin–orbit splittings at the band edges", "method": {"name": "r²SCAN with spin–orbit coupling", "program": "dft", "known_error": "In our tests on 11 semiconductors with no atom heavier than tellurium, r²SCAN's split-off energies were typically 5% under the measured ones (in Carrier and Wei, arXiv:cond-mat/0403409), while its gaps are usually too narrow, and its spin splittings have had only one test against measurement (Sakano et al., arXiv:1205.3005)."}, "notes": ["The bands, and so the gap, were made self-consistent with spin–orbit coupling, with no atom moved.", "The crystal has an inversion, which with time reversal keeps every level twofold, so no band's spins are split.", "The remaining notes are on the crystal's structure and ground state.", "The gap in r²SCAN+rVV10 is typically 20 to 30% too narrow, by our tests."], "structure": {"cell": {"a": 13.274, "b": 5.456, "c": 13.108, "beta": 119.03}, "sites": [["Cs", "4i", 0.3213, 0, 0.4083], ["Cs", "4i", 0.4846, 0, 0.8202], ["K", "4i", 0.2032, 0, 0.8643], ["B", "2a", 0, 0, 0], ["B", "2c", 0, 0, 0.5], ["P", "4i", 0.0288, 0, 0.3812], ["P", "4i", 0.1523, 0, 0.085]], "relaxed_in": "r²SCAN+rVV10", "starting_structure": "a calculated one from the Alexandria database"}, "values": {"r²SCAN_gap_without_the_coupling_eV": 2.25, "r²SCAN_gap_with_the_coupling_eV": 2.25, "valence_top_at": "Γ", "conduction_bottom_at": "Γ", "valence_spin_splitting_meV": 0, "valence_spin_splitting_coefficient_α_eV_Å": 0, "conduction_spin_splitting_meV": 0, "conduction_spin_splitting_coefficient_α_eV_Å": 0}, "ground_state": {"method": "r²SCAN+rVV10", "program": "dft", "energy_above_hull_meV_per_atom": 14, "magnetic_order": "none"}, "notes_on_the_results": {"notes": ["Without the coupling, neither edge is a threefold level that lies clear of the other bands, so no split-off energy is given."]}, "run_times": {"this_property": ["r²SCAN single point (12 atoms, 25 k-points): 9 s on 4 vCPUs (Intel Xeon).", "r²SCAN single point (12 atoms, 120 k-points): 7 s on 16 vCPUs (AMD EPYC).", "r²SCAN single point with band energies (12 atoms, 25 k-points, bands at 61 k-points): 9 s on 16 vCPUs (AMD EPYC).", "r²SCAN single point with band energies (12 atoms, 25 k-points, bands at 5 k-points): 12 s on 4 vCPUs (Intel Xeon).", "r²SCAN+SOC single point with band energies (12 atoms, 25 k-points, with a search for the band edges over many further k-points): 10 s on 16 vCPUs (AMD EPYC).", "Together these used 8.3 vCPU-minutes."]}}